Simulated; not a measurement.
{"material": "amorphous Pr₂Si₂O₇ on GaN", "family": "amorphous insulators on GaN and silicon carbide", "design": {"channel": "GaN", "host": "Si", "guest": "Pr", "share": 0.5, "nitrogen": 0}, "what": "one cell of amorphous Pr₂Si₂O₇", "formula": "Pr18O63Si18", "method": "Quenched from the melt with the learned potential PET-MAD, which also gave the vibrations, and relaxed with its cell in r²SCAN (our DFT code). The gap with vibrations is from one snapshot, so its difference from the gap at rest is noisy. A gap is at Γ. It passes over one filled level for every 20 anions, and up to as many empty ones that are spread over fewer than ten atoms. The optical permittivity is from r²SCAN in VASP.", "check_against_measurements": {"summary": "Barriers for holes were compared with 18 photoemission values from three groups, mostly of simple oxides on GaN. A change of insulator within one group's values was 0.63 eV off, against 1.03 eV for predicting no change, but among the metal oxides alone it was hardly better than predicting no change. Barriers for electrons failed the same check (1.6 eV off, no better than no change), and oxynitrides, the interface's own dipole and the other properties are unchecked.", "properties": {"barrier for holes": {"bar": "missed, with an error in a change of 0.63 eV, where 0.5 was allowed and predicting no change gives 1.03", "least_change_taken_as_resolved": "0.65 eV"}}, "failed": {"barrier for electrons": "an error in a change of 1.63 eV, against a bar of 0.50 and 1.60 for predicting no change"}}, "known_limit": "Against 12 measured cases on GaN and SiC, ten of this method's conduction edges were within about 0.8 eV, as often high as low. MgO's was about 3 eV too low, and that of an oxide of Al and Ti 1.5 eV too high. So a change in the barrier for electrons between insulators was no better than predicting none. Where our DFT code holds a lanthanide's 4f shell in the core, it uses pslibrary's PAW files with an added f projector. That projector was set by agreement with VASP, so a repeat in VASP isn't wholly independent.", "caveats": ["The learned potential treated Pr as La. DFT has Pr with its 4f shell in the core, so the edges leave out any 4f levels.", "By our own rule, a cell is partly crystallised if its cations' strongest Bragg peak is over half a perfect crystal's. Glassy ones have 0.15 to 0.4 of it, and some lie between.", "The hybrid's gaps of these glasses can miss those of real films by about 2 eV either way. Silica's is 9.9 eV against a measured 8.9 (Afanas'ev and Stesmans, 2000), and MgO's barriers on GaN are 2.3 eV for holes and 0.1 for electrons, against a measured 1.2 and 2.8 (Supardan and colleagues, 2019)."], "quench_ps": 13.8, "partly_crystallised": false, "density_g_cm3": 4.635, "optical_permittivity_zz": 3.19, "gap_ev": {"r2scan": 4.726, "hse06": 5.688, "dielectric_dependent_pbe0": 6.996, "dielectric_dependent_pbe0_with_vibrations": 6.861}, "cations": {"Pr": {"anions_around": 7.222, "median_bond_angstrom": 2.511}, "Si": {"anions_around": 4.0, "median_bond_angstrom": 1.628}}, "largest_force_left_ev_angstrom": 0.021, "structure_from_learned_potential": {"lattice_angstrom": [[11.403, 0.0, 0.0], [0.0, 11.403, 0.0], [0.0, 0.0, 11.403]], "sites_fractional": [["O", 0.3544, 0.5444, 0.391], ["Pr", 0.4581, 0.8582, 0.4666], ["Pr", 0.9382, 0.4991, 0.4386], ["O", 0.4552, 0.9794, 0.1054], ["O", 0.3471, 0.1651, 0.7188], ["O", 0.5534, 0.5472, 0.2671], ["O", 0.7636, 0.687, 0.808], ["Pr", 0.243, 0.3707, 0.4883], ["O", 0.0567, 0.3539, 0.5687], ["O", 0.7434, 0.495, 0.4932], ["Si", 0.0562, 0.2037, 0.2941], ["O", 0.1665, 0.5675, 0.5717], ["O", 0.1212, 0.4486, 0.9966], ["O", 0.5169, 0.5156, 0.9007], ["O", 0.0609, 0.9432, 0.0468], ["Pr", 0.179, 0.0379, 0.843], ["O", 0.6141, 0.1422, 0.1724], ["O", 0.3226, 0.7324, 0.5677], ["Si", 0.6716, 0.1889, 0.5085], ["O", 0.8229, 0.4342, 0.2629], ["O", 0.4435, 0.2816, 0.3217], ["Pr", 0.4485, 0.625, 0.0731], ["O", 0.0572, 0.0594, 0.249], ["O", 0.6412, 0.9347, 0.2542], ["Si", 0.2385, 0.5823, 0.3109], ["O", 0.1876, 0.1298, 0.0548], ["O", 0.3055, 0.3996, 0.6954], ["O", 0.9193, 0.336, 0.7865], ["Si", 0.853, 0.4871, 0.1363], ["Si", 0.0495, 0.5703, 0.0134], ["Pr", 0.6193, 0.3468, 0.2089], ["Si", 0.358, 0.8808, 0.1451], ["O", 0.86, 0.3915, 0.0316], ["O", 0.0011, 0.089, 0.8155], ["O", 0.5225, 0.4393, 0.4861], ["O", 0.9586, 0.201, 0.394], ["O", 0.5459, 0.6668, 0.4643], ["Pr", 0.7229, 0.6868, 0.5994], ["O", 0.4364, 0.4041, 0.0856], ["O", 0.6293, 0.3371, 0.9835], ["O", 0.6002, 0.757, 0.0465], ["Si", 0.3093, 0.2892, 0.784], ["Pr", 0.9631, 0.7639, 0.7643], ["O", 0.3257, 0.1678, 0.4853], ["Si", 0.5002, 0.3847, 0.9571], ["Si", 0.4414, 0.1664, 0.3993], ["Pr", 0.7119, 0.7356, 0.2211], ["O", 0.659, 0.8819, 0.5067], ["Si", 0.4987, 0.5526, 0.3971], ["Si", 0.1397, 0.0251, 0.1354], ["O", 0.1885, 0.7002, 0.3764], ["Pr", 0.0719, 0.4657, 0.743], ["O", 0.4492, 0.0465, 0.3199], ["O", 0.1648, 0.826, 0.8373], ["Si", 0.2262, 0.7454, 0.9353], ["Si", 0.1906, 0.7008, 0.5305], ["O", 0.8667, 0.8653, 0.9361], ["O", 0.1273, 0.6902, 0.0218], ["O", 0.8788, 0.8735, 0.1744], ["O", 0.9239, 0.5944, 0.6423], ["Si", 0.643, 0.4319, 0.567], ["Pr", 0.9774, 0.2407, 0.9652], ["O", 0.7455, 0.5713, 0.0927], ["Si", 0.5439, 0.0265, 0.2079], ["O", 0.4125, 0.7903, 0.2369], ["Pr", 0.9676, 0.1834, 0.633], ["O", 0.9711, 0.5855, 0.8947], ["Si", 0.2965, 0.0914, 0.6039], ["Pr", 0.231, 0.3532, 0.1454], ["O", 0.1884, 0.2431, 0.3224], ["Pr", 0.6591, 0.8348, 0.8774], ["Pr", 0.4266, 0.6075, 0.7163], ["Pr", 0.0062, 0.8279, 0.3535], ["O", 0.2385, 0.9414, 0.1956], ["O", 0.3195, 0.8199, 0.0198], ["O", 0.8691, 0.0709, 0.0585], ["O", 0.7095, 0.2241, 0.3788], ["Pr", 0.7576, 0.4887, 0.8724], ["O", 0.0842, 0.7911, 0.5516], ["O", 0.0251, 0.2739, 0.1746], ["Si", 0.9141, 0.9355, 0.0476], ["O", 0.5509, 0.7577, 0.7212], ["O", 0.6763, 0.2977, 0.5998], ["O", 0.6229, 0.5058, 0.685], ["O", 0.5397, 0.1389, 0.5008], ["Pr", 0.8119, 0.0823, 0.2611], ["O", 0.8667, 0.9575, 0.4289], ["O", 0.8313, 0.8821, 0.6519], ["O", 0.7553, 0.0907, 0.5737], ["O", 0.1569, 0.0913, 0.6265], ["O", 0.1458, 0.477, 0.3332], ["O", 0.9741, 0.5673, 0.136], ["O", 0.2736, 0.5733, 0.1768], ["Si", 0.7777, 0.9497, 0.5397], ["O", 0.3583, 0.9685, 0.5988], ["O", 0.1801, 0.2665, 0.8375], ["O", 0.4104, 0.3034, 0.8827], ["O", 0.8703, 0.6917, 0.3715], ["O", 0.3098, 0.6439, 0.8847]]}, "structure_after_r2scan": {"lattice_angstrom": [[11.389, -0.044, -0.022], [-0.044, 11.606, 0.154], [-0.022, 0.154, 10.98]], "sites_fractional": [["O", 0.3561, 0.5413, 0.3912], ["Pr", 0.4629, 0.8556, 0.4804], ["Pr", 0.9455, 0.5066, 0.436], ["O", 0.4476, 0.9813, 0.1106], ["O", 0.337, 0.1597, 0.7311], ["O", 0.5562, 0.558, 0.2566], ["O", 0.7659, 0.6816, 0.8004], ["Pr", 0.2453, 0.3674, 0.4873], ["O", 0.0574, 0.3571, 0.5631], ["O", 0.7517, 0.4973, 0.4929], ["Si", 0.0532, 0.2009, 0.2981], ["O", 0.1709, 0.5645, 0.5763], ["O", 0.1249, 0.4509, 0.9922], ["O", 0.5048, 0.5158, 0.8955], ["O", 0.0633, 0.9473, 0.0463], ["Pr", 0.1685, 0.0392, 0.8474], ["O", 0.6135, 0.1434, 0.1681], ["O", 0.3208, 0.7315, 0.5673], ["Si", 0.6741, 0.1887, 0.5132], ["O", 0.816, 0.4368, 0.2675], ["O", 0.4406, 0.2767, 0.318], ["Pr", 0.4491, 0.628, 0.066], ["O", 0.0561, 0.0584, 0.2551], ["O", 0.6458, 0.9357, 0.2451], ["Si", 0.2393, 0.581, 0.307], ["O", 0.19, 0.1308, 0.0568], ["O", 0.3078, 0.3946, 0.6949], ["O", 0.9128, 0.3404, 0.7829], ["Si", 0.8513, 0.4873, 0.1358], ["Si", 0.0526, 0.5685, 0.0139], ["Pr", 0.6174, 0.345, 0.2119], ["Si", 0.356, 0.8795, 0.1557], ["O", 0.8564, 0.3896, 0.034], ["O", 0.9894, 0.0935, 0.8185], ["O", 0.5341, 0.4338, 0.4719], ["O", 0.9541, 0.1948, 0.3999], ["O", 0.5443, 0.6608, 0.469], ["Pr", 0.7295, 0.6834, 0.5871], ["O", 0.436, 0.4084, 0.0938], ["O", 0.6253, 0.3447, 0.9831], ["O", 0.5983, 0.7624, 0.0379], ["Si", 0.3031, 0.2855, 0.7897], ["Pr", 0.9669, 0.7585, 0.7626], ["O", 0.3248, 0.1694, 0.4892], ["Si", 0.4941, 0.3879, 0.9596], ["Si", 0.4433, 0.1654, 0.4052], ["Pr", 0.7141, 0.7381, 0.2136], ["O", 0.6656, 0.882, 0.4982], ["Si", 0.5014, 0.5535, 0.3913], ["Si", 0.1413, 0.0261, 0.1407], ["O", 0.1815, 0.6934, 0.3726], ["Pr", 0.0739, 0.4621, 0.7448], ["O", 0.4599, 0.0444, 0.3327], ["O", 0.1625, 0.8341, 0.8367], ["Si", 0.2265, 0.7499, 0.9343], ["Si", 0.1898, 0.6964, 0.5311], ["O", 0.8705, 0.8679, 0.9297], ["O", 0.1245, 0.6901, 0.0188], ["O", 0.8804, 0.875, 0.1748], ["O", 0.929, 0.593, 0.6377], ["Si", 0.6503, 0.4299, 0.5637], ["Pr", 0.9744, 0.2417, 0.965], ["O", 0.7534, 0.5774, 0.0821], ["Si", 0.5452, 0.0275, 0.2075], ["O", 0.412, 0.7938, 0.2554], ["Pr", 0.9622, 0.1901, 0.6312], ["O", 0.9719, 0.5828, 0.8914], ["Si", 0.2909, 0.0888, 0.6086], ["Pr", 0.2334, 0.3522, 0.1452], ["O", 0.185, 0.2422, 0.3261], ["Pr", 0.6667, 0.8335, 0.8588], ["Pr", 0.4293, 0.6054, 0.708], ["Pr", 0.0078, 0.8326, 0.3552], ["O", 0.2351, 0.9387, 0.2058], ["O", 0.3178, 0.8165, 0.0285], ["O", 0.8708, 0.071, 0.0549], ["O", 0.7078, 0.2186, 0.3756], ["Pr", 0.7615, 0.4863, 0.8668], ["O", 0.0845, 0.7846, 0.5569], ["O", 0.0213, 0.2705, 0.1735], ["Si", 0.9158, 0.9386, 0.0433], ["O", 0.5507, 0.7611, 0.7014], ["O", 0.69, 0.2986, 0.6007], ["O", 0.6215, 0.5016, 0.683], ["O", 0.5384, 0.1501, 0.5171], ["Pr", 0.8097, 0.0784, 0.2592], ["O", 0.8754, 0.9611, 0.4334], ["O", 0.828, 0.8772, 0.6593], ["O", 0.7563, 0.0874, 0.5785], ["O", 0.1503, 0.0902, 0.6258], ["O", 0.1496, 0.4732, 0.3278], ["O", 0.978, 0.5593, 0.1409], ["O", 0.2751, 0.5773, 0.1688], ["Si", 0.7805, 0.9493, 0.5422], ["O", 0.3545, 0.9697, 0.6048], ["O", 0.1698, 0.2688, 0.8383], ["O", 0.4007, 0.301, 0.8958], ["O", 0.8679, 0.6975, 0.3769], ["O", 0.3102, 0.6545, 0.8773]]}, "run_times": ["r²SCAN and HSE06 on the channel's crystal in our DFT code (4 atoms): 11 s on 16 vCPUs (Intel Xeon).", "melt, quench and vibrations of the glass with PET-MAD, 6 runs (99 atoms): 2,233 to 3,428 s each on 4 vCPUs (AMD EPYC).", "r²SCAN relaxation of the glass in our DFT code, 6 runs (99 atoms): 174 to 683 s each on 16 vCPUs (AMD EPYC, Intel Xeon).", "levels of the glass in our DFT code, once with HSE06 and twice with dielectric-dependent PBE0, 6 runs (99 atoms): 172 to 386 s each on 16 vCPUs (AMD EPYC, Intel Xeon).", "melt and quench of the insulator on the channel with PET-MAD, 10 runs (287 atoms): 838 to 1,955 s each on 16 vCPUs (AMD EPYC, Intel Xeon).", "r²SCAN relaxation of the stack in our DFT code, 10 runs (377 atoms): 480 to 1,326 s each on 16 vCPUs (AMD EPYC, Intel Xeon)."]}